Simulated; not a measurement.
{"formula": "Hf4TaFe5", "space_group": "P4/mmm", "property": "magnetocrystalline anisotropy and orbital moments", "method": {"name": "r²SCAN with spin–orbit coupling, in the projected form, by second variation, summed by tetrahedra", "program": "dft", "known_error": "On 20 ferromagnetic metals in our tests, given their measured structures and orders, it had the measured easy direction for 16 and the anisotropy constant within a factor of two for 10, but another order can reverse its sign. r²SCAN has no unique form for spins that can tilt. On 60 random magnets with small cells, in the DFT code but with smearing, older PAW data and coarser k-meshes, the spin–orbit part in its multicollinear form, which we trust less, differed from the projected form's by a median of 21%, and had the other sign for 6. In the projected form, second variation came within 10% of self-consistent runs for 56 of the 58 of those that had both."}, "notes": ["In the calculated order, spins are parallel out to 2.93 Å, and opposed in half of the Fe1–Fe1 pairs at 3.11 Å and in half of the Fe2–Fe2 pairs at 3.11 Å. An element's sites are numbered as they come in the structure. The real crystal's pattern can be another.", "With so heavy an element, second variation can be a third off a self-consistent result.", "The anisotropy is for 0 K, and includes the dipolar energy. We haven't tested the orbital moments against measurements.", "The remaining notes are on the crystal's structure and ground state.", "r²SCAN puts the magnetic metals Cr, Fe and Co too low in energy beside many of their compounds, so one that has been made can seem unstable, most of all where that element is among its competing phases.", "r²SCAN can give a metal moments that are too large, or that the real one lacks, and can choose the wrong order."], "caution": "The crystal's structure or ground state is in some doubt; see the notes after the results.", "structure": {"cell": {"a": 3.11, "c": 15.724}, "sites": [["Hf", "2g", 0, 0, 0.1992], ["Hf", "2g", 0, 0, 0.3996], ["Ta", "1a", 0, 0, 0], ["Fe", "1d", 0.5, 0.5, 0.5], ["Fe", "2h", 0.5, 0.5, 0.0933], ["Fe", "2h", 0.5, 0.5, 0.2978]], "relaxed_in": "r²SCAN", "starting_structure": "a calculated one from the Alexandria database"}, "values": {"anisotropy_constant_MJ_per_m3": 2.15, "anisotropy_energy_meV_per_magnetic_atom": 0.41, "easy_axis": "b", "hard_axis": "a", "direction_is_clear_of_the_k_point_error": true, "orbital_moments_μB": {"spins along b": {"Fe1": 0.01, "Fe2": 0.028, "Fe3": 0.008}, "spins along c": {"Fe1": 0.006, "Fe2": 0.018, "Fe3": 0.007}}}, "ground_state": {"method": "r²SCAN", "program": "dft", "energy_above_hull_meV_per_atom": 77, "magnetic_order": "antiferromagnetic"}, "notes_on_the_results": {"notes": ["Spin–orbit coupling is added to the collinear state by second variation. In r²SCAN the spin moments within atomic spheres are Fe1 ±1.11, Fe2 ±1.37, Fe3 ±1.12 μB.", "The easiest direction is b. Spins along c cost 0.41 meV per magnetic atom more, and along a, the hardest, 0.43. The barrier between the first two is K = 2.15 MJ/m³, to within about 0.07 from the k-points and how they are summed. The order has less symmetry than the crystal, and this is for the domain whose spins are reversed by the shortest step along b and kept by that along a.", "In meV per magnetic atom, the energy along c less that along b is made of +0.42 from spin–orbit coupling in second variation with smearing, +0.00 from removing the smearing and −0.01 from the dipolar fields between the atoms (without a sample's shape). Half the change in each element's spin–orbit energy is Hf +0.22, Ta +0.21, Fe −0.02. That splits what two elements cause together equally between them, and would add up to the first part if second order were exact.", "Orbital moments are means over a site's atoms, projected on orthogonalised (Löwdin) atomic orbitals, in second variation, and positive where parallel to the atom's spin.", "The dipolar part is summed over the spin density of the run without spin–orbit coupling. It leaves out each atom's field on itself, taking an atom to be all the points that lie nearest to it.", "In its projected form, r²SCAN sees the spin density only along the direction that is being tested, so a tilt of the spins away from that direction has no exchange field.", "The finest k-mesh has 960 points. The directions' energies are summed on it by tetrahedra, which have no smearing but converge more slowly with the k-mesh. The density, the spin and orbital moments and the elements' shares have a Gaussian smearing of 0.1 eV. The PAW data and the cutoff, of 561 eV, are the defaults of the DFT code.", "The remaining notes are on the crystal's structure and ground state.", "In its magnetic order, a distortion strains the crystal by up to 0.8%, which is averaged out in the structure that is given."]}, "run_times": {"this_property": ["r²SCAN single point (20 atoms, 120 k-points, spin-polarised): 54 s on 16 vCPUs (Intel Xeon).", "NumPy and SciPy, dipolar sum over the spin density: 9 s on 16 vCPUs (Intel Xeon).", "r²SCAN single point with force-theorem magnetic anisotropy, continued from the converged state (20 atoms, 120 k-points, 960-point k-mesh for the non-self-consistent bands, spin-polarised): 7.1 min on 16 vCPUs (Intel Xeon).", "Together these used 2.2 vCPU-hours."]}}